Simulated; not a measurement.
{"material": "R-3 Pd₂₀Te₇(10-11) on P4/mbm Nb₃B₂(100)", "family": "joints between two conductors", "design": {"substrate": "Nb3B2", "film": "Pd20Te7", "fit": 1}, "method": "One abrupt interface between two stoichiometric slabs in vacuum, at 0 K, with the film strained to the substrate. Indices are on the axes of each space group's standard setting. Each crystal was relaxed beforehand in r²SCAN+rVV10 in VASP. The learned potential PET-MAD ranked its faces and endings, and with D3 chose the arrangement, and but for magnetic metals and some other magnets set the film's thinning and inner displacements and each slab's far face, which DFT holds as they are. r²SCAN+rVV10 in our DFT code (PAW, 480 eV, dipole correction) relaxed up to 6 Å on each side of the interface, and the same atoms of each slab alone, for up to three pairs of endings. The values are those of the pair with the highest work of separation less the cost of its two cuts, which is the potential's less what the bare slabs gain in DFT.", "check_against_measurements": {"summary": "The works were compared with published values for 30 pairs. The 6 pairs of solid elements, whose values rest on estimated surface energies, were 0.27 J/m² off (root mean square), but the 24 of a metal on a carbide, nitride or boride, mostly measured as liquid drops and then raised by 28% (the median by which the solid metals' calculated surface energies exceed their liquids' measured surface tensions), were 1.3 J/m² too high on average, and their differences hardly beat predicting none (1.15 against 1.26 J/m²). The work functions of 41 faces, nearly all of elements, were 0.31 eV off, and 0.11 eV too low on average. Works between other compounds, and the distance, are unchecked. About a fifth of the library was added after this comparison: most of its magnets, ordered alloys and semimetals, every crystal of over 24 atoms, and those with Pr, Nd or a noble gas.", "properties": {"work of separation": {"bar": "missed, with an error in a change of 1.18 J/m², against a bar of 0.45 and 1.44 for predicting no change", "least_change_taken_as_resolved": "1.45 J/m²"}, "contact potential": {"bar": "missed, with an error in a change of 0.41 eV, against a bar of 0.30 and 0.82 for predicting no change", "least_change_taken_as_resolved": "0.45 eV"}}}, "warnings": ["Only those faces of Pd₂₀Te₇ that have small cells were tried, so it may have one of lower energy.", "Nothing tests how far the two crystals would react in time, or whether this interface could be grown. Other faces, endings or oxygen contents can give very different values."], "caution": "Some of these results are doubtful; see the notes after them.", "substrate": {"formula": "Nb3B2", "space_group": "P4/mbm", "lattice_lengths_A": [6.195, 6.195, 3.289], "face": "(100)", "cells_in_the_ending": 1, "outer_planes_before_relaxing": "Nb, B at 0.5 Å, Nb at 1.1 Å, B at 1.8 Å", "on_the_relaxed_bare_face": "each element's outermost atom lies at a depth of 0.0 Å for Nb and 0.5 Å for B", "bare_work_function_eV": 3.96}, "film": {"formula": "Pd20Te7", "space_group": "R-3", "lattice_lengths_A": [11.879, 11.879, 11.262], "face": "(10-11)", "cells_in_the_ending": 1, "outer_planes_before_relaxing": "Pd₂, Pd₂Te at 0.6 Å, Pd at 0.8 Å, Pd at 1.2 Å", "on_the_relaxed_bare_face": "each element's outermost atom lies at a depth of 0.0 Å for Te and 0.6 Å for Pd", "note": "The lattice lengths are the unstrained crystal's, and the bare levels the strained film's.", "bare_work_function_eV": 4.76}, "fit": "2 cells of Pd₂₀Te₇(10-11) on 6 of Nb₃B₂(100), with [10-1-2] along [001], in 122.3 Å² and 228 atoms; the film is strained by +4.3% and −3.0% in the plane and −0.5% along its normal", "values": {"work_of_separation_J_per_m2": 3.96, "shortest_distance_across_A": 2.21, "contact_potential_eV": 0.8}, "standard_errors": {"work_of_separation_J_per_m2": 0.09, "contact_potential_eV": 0.24, "shortest_distance_across_A": 0.04}, "definitions": {"work_of_separation_J_per_m2": "The energy to part the interface into two relaxed slabs, with the film still strained.", "shortest_distance_across_A": "The shortest distance between an atom of the substrate and one of the film.", "contact_potential_eV": "The film's work function less the substrate's, on the bare faces that join.", "standard_errors": "Rough allowances for tied endings, a field in a slab, charge in r²SCAN's bands or a semimetal's gap on the k-mesh. They aren't statistical, and leave out the method's own error."}, "search": ["the learned potential PET-MAD, with D3's dispersion, relaxed 126 placings of 9 pairs of endings, and has a work of separation of 4.20 J/m² for this one", "Nb₃B₂ ends, before relaxing and in one cell of its face, in Nb, B at 0.5 Å, Nb at 1.1 Å, B at 1.8 Å", "Pd₂₀Te₇ ends, before relaxing and in one cell of its face, in Pd₂, Pd₂Te at 0.6 Å, Pd at 0.8 Å, Pd at 1.2 Å"], "other_endings": ["in the same DFT with Nb₃B₂ ending in Nb, B at 0.7 Å, Nb at 1.1 Å, Nb at 2.0 Å, which ranks 0.16 J/m² behind: contact potential +1.29 eV and work of separation 4.14 J/m², with a bare work function of 3.47 eV for Nb₃B₂ and Pd–B nearest across (its joined cell's furthest atom, of Pd, moved 2.68 Å; less sure, for a rearranged joined cell, a rearranged bare slab and a slab that may have changed form)", "in the same DFT with Nb₃B₂ ending in Nb, B at 0.7 Å, Nb at 1.1 Å, Nb at 2.0 Å and Pd₂₀Te₇ ending in Pd₄Te, PdTe at 1.1 Å, Pd₂ at 1.8 Å, Pd₂Te at 2.4 Å, which ranks 0.27 J/m² behind: contact potential +1.28 eV and work of separation 4.19 J/m², with a bare work function of 3.47 eV for Nb₃B₂, a bare work function of 4.75 eV for Pd₂₀Te₇ and Pd–B nearest across (its joined cell's furthest atom, of Pd, moved 2.07 Å; less sure, for a rearranged joined cell, a rearranged bare slab and a slab that may have changed form)", "another pair of endings ties with the first, in this ranking or in the potential's alone, so its values could have come first"], "bonding": "shortest distance across 2.21 Å (Pd–B, the film's atom first); contacts within 1.17 times their covalent radii and 0.7 Å of both atoms' shortest: Pd–B 11.5 per nm² at 2.21–2.50 Å, Pd–Nb 35.2 per nm² at 2.64–3.32 Å, Te–Nb 7.4 per nm² at 2.91–3.36 Å", "structure": {"cell_A": [[9.867, 0.0, 0.0], [0.0, 12.39, 0.0], [0.0, 0.0, 40.32]], "symbols": "Nb B Nb B Nb Nb B Nb B Nb Nb B Nb B Nb Nb B Nb B Nb Nb B Nb B Nb Nb B Nb B Nb Nb B Nb B Nb Nb B Nb B Nb Nb B Nb B Nb Nb B Nb B Nb Nb B Nb B Nb Nb B Nb B Nb Nb B Nb B Nb Nb B Nb B Nb Nb B Nb B Nb Nb B Nb B Nb Nb B Nb B Nb Nb B Nb B Nb Nb B Nb B Nb Nb B Nb B Nb Nb B Nb B Nb Nb B Nb B Nb Nb B Nb B Nb Nb B Nb B Nb Pd Te Pd Pd Te Pd Pd Te Pd Pd Pd Te Pd Pd Pd Pd Te Pd Pd Te Pd Pd Pd Pd Te Pd Pd Pd Te Pd Pd Te Pd Pd Te Pd Pd Pd Te Pd Pd Pd Pd Te Pd Pd Te Pd Pd Pd Pd Te Pd Pd Pd Te Pd Pd Te Pd Pd Te Pd Pd Pd Te Pd Pd Pd Pd Te Pd Pd Te Pd Pd Pd Pd Te Pd Pd Pd Te Pd Pd Te Pd Pd Te Pd Pd Pd Te Pd Pd Pd Pd Te Pd Pd Te Pd Pd Pd Pd Te Pd Pd", "substrate_atoms": 120, "positions_from_the_learned_potential_A": [[1.64, 0.94, 6.92], [9.87, 5.63, 7.41], [0.0, 3.1, 7.74], [9.87, 0.74, 8.6], [1.65, 5.1, 9.01], [1.65, 2.0, 9.86], [9.87, 3.75, 10.3], [0.0, 0.01, 10.97], [0.0, 2.44, 11.61], [1.64, 4.2, 12.06], [1.64, 1.11, 12.95], [9.86, 5.54, 13.39], [9.86, 3.1, 14.05], [9.86, 0.65, 14.72], [1.64, 5.08, 15.14], [1.64, 2.0, 15.99], [9.86, 3.78, 16.5], [0.03, 0.01, 17.26], [9.86, 2.47, 17.73], [1.64, 4.14, 18.16], [1.64, 7.13, 6.92], [9.87, 11.83, 7.41], [0.0, 9.3, 7.74], [9.87, 6.93, 8.6], [1.65, 11.3, 9.01], [1.65, 8.2, 9.86], [9.87, 9.94, 10.3], [0.0, 6.2, 10.97], [0.0, 8.64, 11.61], [1.64, 10.4, 12.06], [1.64, 7.3, 12.95], [9.86, 11.74, 13.41], [9.86, 9.3, 14.05], [9.86, 6.84, 14.71], [1.64, 11.28, 15.16], [1.64, 8.2, 15.98], [0.0, 10.01, 16.52], [9.86, 6.18, 17.18], [0.02, 8.69, 17.71], [1.7, 10.33, 18.19], [4.93, 0.94, 6.92], [3.29, 5.63, 7.41], [3.29, 3.1, 7.74], [3.29, 0.74, 8.6], [4.93, 5.1, 9.01], [4.94, 2.0, 9.86], [3.29, 3.75, 10.3], [3.29, 0.01, 10.97], [3.29, 2.44, 11.61], [4.93, 4.2, 12.06], [4.93, 1.11, 12.95], [3.29, 5.54, 13.39], [3.29, 3.1, 14.04], [3.29, 0.65, 14.7], [4.94, 5.09, 15.14], [4.94, 2.0, 15.98], [3.3, 3.81, 16.45], [3.29, 0.01, 17.19], [3.31, 2.51, 17.62], [4.97, 4.17, 18.17], [4.93, 7.13, 6.92], [3.29, 11.83, 7.41], [3.29, 9.3, 7.74], [3.29, 6.93, 8.6], [4.93, 11.3, 9.01], [4.94, 8.2, 9.86], [3.29, 9.94, 10.3], [3.29, 6.2, 10.97], [3.29, 8.64, 11.61], [4.93, 10.4, 12.06], [4.93, 7.3, 12.95], [3.29, 11.74, 13.39], [3.29, 9.3, 14.04], [3.29, 6.84, 14.69], [4.94, 11.28, 15.15], [4.95, 8.2, 15.98], [3.29, 9.98, 16.45], [3.29, 6.2, 17.11], [3.28, 8.66, 17.64], [4.88, 10.32, 18.16], [8.22, 0.94, 6.92], [6.58, 5.63, 7.41], [6.58, 3.1, 7.74], [6.58, 0.74, 8.6], [8.22, 5.1, 9.01], [8.22, 2.0, 9.86], [6.58, 3.75, 10.3], [6.58, 0.01, 10.97], [6.58, 2.44, 11.61], [8.22, 4.2, 12.06], [8.22, 1.11, 12.95], [6.58, 5.54, 13.4], [6.58, 3.1, 14.04], [6.58, 0.64, 14.71], [8.22, 5.08, 15.16], [8.22, 1.99, 16.01], [6.58, 3.79, 16.48], [6.53, 12.37, 17.19], [6.56, 2.46, 17.69], [8.18, 4.11, 18.19], [8.22, 7.13, 6.92], [6.58, 11.83, 7.41], [6.58, 9.3, 7.74], [6.58, 6.93, 8.6], [8.22, 11.3, 9.01], [8.22, 8.2, 9.86], [6.58, 9.94, 10.3], [6.58, 6.2, 10.97], [6.58, 8.64, 11.61], [8.22, 10.4, 12.06], [8.22, 7.3, 12.95], [6.58, 11.73, 13.4], [6.59, 9.3, 14.05], [6.59, 6.85, 14.71], [8.23, 11.28, 15.18], [8.23, 8.21, 16.03], [6.6, 9.99, 16.53], [6.6, 6.21, 17.21], [6.59, 8.68, 17.76], [8.25, 10.36, 18.26], [2.29, 6.08, 32.91], [2.99, 3.59, 33.4], [4.91, 5.23, 32.42], [6.79, 7.48, 32.35], [4.13, 7.95, 32.66], [1.44, 8.65, 32.35], [2.87, 10.94, 32.38], [9.65, 6.53, 32.24], [5.59, 10.13, 31.99], [2.73, 5.15, 30.43], [3.92, 2.75, 31.01], [1.24, 10.45, 30.35], [3.08, 0.02, 30.0], [5.21, 6.84, 30.09], [3.39, 8.92, 30.21], [0.88, 7.25, 29.87], [6.84, 8.79, 29.26], [0.31, 4.66, 29.17], [4.49, 4.37, 28.41], [3.03, 6.8, 28.45], [8.86, 7.77, 27.9], [6.33, 6.48, 27.52], [4.56, 8.72, 27.47], [1.82, 9.15, 27.49], [3.62, 11.27, 27.2], [1.1, 6.31, 26.73], [2.12, 3.58, 26.77], [3.92, 5.83, 26.11], [9.62, 9.39, 25.95], [1.74, 11.06, 25.17], [8.49, 7.07, 25.13], [5.78, 7.72, 25.06], [3.08, 8.38, 25.0], [4.9, 10.58, 24.95], [1.96, 6.03, 24.15], [2.76, 3.49, 24.0], [4.78, 4.54, 22.08], [0.61, 9.06, 23.39], [2.83, 10.37, 22.82], [9.5, 5.9, 22.73], [2.07, 0.59, 22.57], [5.25, 9.25, 22.68], [1.92, 7.11, 21.7], [8.42, 8.24, 21.84], [1.9, 4.09, 21.44], [3.32, 9.26, 20.41], [4.58, 7.09, 21.43], [1.67, 7.58, 18.82], [3.33, 11.92, 20.04], [6.46, 9.15, 20.21], [4.85, 7.61, 18.75], [0.06, 5.59, 20.06], [3.39, 5.5, 19.78], [4.86, 1.55, 18.87], [7.22, 12.27, 32.91], [7.92, 9.79, 33.4], [9.84, 11.42, 32.42], [1.86, 1.28, 32.35], [9.06, 1.75, 32.66], [6.38, 2.45, 32.35], [7.8, 4.74, 32.38], [4.72, 0.34, 32.24], [0.66, 3.93, 31.99], [7.66, 11.34, 30.43], [8.85, 8.95, 31.01], [6.18, 4.25, 30.35], [8.01, 6.22, 30.0], [0.28, 0.64, 30.09], [8.33, 2.72, 30.21], [5.82, 1.06, 29.87], [1.91, 2.6, 29.26], [5.24, 10.86, 29.17], [9.42, 10.56, 28.41], [7.96, 0.61, 28.45], [3.92, 1.57, 27.9], [1.39, 0.29, 27.52], [9.49, 2.52, 27.47], [6.76, 2.95, 27.49], [8.55, 5.07, 27.2], [6.03, 0.11, 26.73], [7.06, 9.77, 26.77], [8.86, 12.02, 26.11], [4.68, 3.2, 25.95], [6.67, 4.87, 25.17], [3.55, 0.87, 25.13], [0.85, 1.53, 25.06], [8.01, 2.18, 25.0], [9.83, 4.39, 24.95], [6.9, 12.26, 24.17], [7.69, 9.7, 23.96], [9.53, 12.02, 23.45], [5.53, 2.3, 23.57], [7.59, 3.87, 22.72], [4.79, 12.19, 22.57], [6.75, 6.45, 22.87], [0.06, 2.58, 22.81], [7.65, 1.13, 21.85], [3.75, 2.23, 21.37], [8.25, 10.86, 21.36], [6.53, 5.79, 19.97], [0.46, 12.04, 20.26], [6.64, 3.15, 20.32], [8.34, 7.65, 18.9], [1.79, 1.53, 18.87], [9.69, 2.88, 20.17], [6.18, 11.88, 20.13], [8.07, 1.28, 18.87], [0.49, 9.32, 20.48]], "relaxed_positions_A": [[1.64, 0.94, 6.92], [9.87, 5.63, 7.41], [0.0, 3.1, 7.74], [9.87, 0.74, 8.6], [1.65, 5.1, 9.01], [1.65, 2.0, 9.86], [9.87, 3.75, 10.3], [0.0, 0.01, 10.97], [0.0, 2.44, 11.61], [1.64, 4.2, 12.06], [1.64, 1.11, 12.95], [9.86, 5.54, 13.41], [9.86, 3.1, 14.06], [9.87, 0.65, 14.74], [1.64, 5.1, 15.16], [1.65, 1.99, 16.02], [9.86, 3.8, 16.5], [0.04, 0.02, 17.25], [9.85, 2.5, 17.76], [1.65, 4.14, 18.2], [1.64, 7.13, 6.92], [9.87, 11.83, 7.41], [0.0, 9.3, 7.74], [9.87, 6.93, 8.6], [1.65, 11.3, 9.01], [1.65, 8.2, 9.86], [9.87, 9.94, 10.3], [0.0, 6.2, 10.97], [0.0, 8.64, 11.61], [1.64, 10.4, 12.06], [1.64, 7.3, 12.95], [9.86, 11.74, 13.42], [9.86, 9.3, 14.06], [9.86, 6.85, 14.72], [1.64, 11.29, 15.17], [1.64, 8.19, 16.01], [-0.0, 10.02, 16.5], [9.86, 6.2, 17.19], [0.02, 8.72, 17.73], [1.67, 10.32, 18.21], [4.93, 0.94, 6.92], [3.29, 5.63, 7.41], [3.29, 3.1, 7.74], [3.29, 0.74, 8.6], [4.93, 5.1, 9.01], [4.94, 2.0, 9.86], [3.29, 3.75, 10.3], [3.29, 0.01, 10.97], [3.29, 2.44, 11.61], [4.93, 4.2, 12.06], [4.93, 1.11, 12.95], [3.29, 5.54, 13.4], [3.29, 3.1, 14.05], [3.29, 0.65, 14.72], [4.94, 5.1, 15.16], [4.93, 2.0, 16.02], [3.29, 3.83, 16.46], [3.29, 0.03, 17.22], [3.3, 2.55, 17.67], [4.93, 4.17, 18.2], [4.93, 7.13, 6.92], [3.29, 11.83, 7.41], [3.29, 9.3, 7.74], [3.29, 6.93, 8.6], [4.93, 11.3, 9.01], [4.94, 8.2, 9.86], [3.29, 9.94, 10.3], [3.29, 6.2, 10.97], [3.29, 8.64, 11.61], [4.93, 10.4, 12.06], [4.93, 7.3, 12.95], [3.29, 11.74, 13.41], [3.29, 9.3, 14.05], [3.29, 6.85, 14.71], [4.93, 11.29, 15.16], [4.94, 8.19, 16.0], [3.29, 10.0, 16.46], [3.28, 6.21, 17.16], [3.27, 8.7, 17.69], [4.88, 10.34, 18.18], [8.22, 0.94, 6.92], [6.58, 5.63, 7.41], [6.58, 3.1, 7.74], [6.58, 0.74, 8.6], [8.22, 5.1, 9.01], [8.22, 2.0, 9.86], [6.58, 3.75, 10.3], [6.58, 0.01, 10.97], [6.58, 2.44, 11.61], [8.22, 4.2, 12.06], [8.22, 1.11, 12.95], [6.58, 5.54, 13.41], [6.58, 3.1, 14.06], [6.58, 0.65, 14.73], [8.22, 5.1, 15.17], [8.22, 1.98, 16.04], [6.57, 3.81, 16.49], [6.54, 12.39, 17.21], [6.57, 2.5, 17.74], [8.18, 4.12, 18.22], [8.22, 7.13, 6.92], [6.58, 11.83, 7.41], [6.58, 9.3, 7.74], [6.58, 6.93, 8.6], [8.22, 11.3, 9.01], [8.22, 8.2, 9.86], [6.58, 9.94, 10.3], [6.58, 6.2, 10.97], [6.58, 8.64, 11.61], [8.22, 10.4, 12.06], [8.22, 7.3, 12.95], [6.58, 11.74, 13.42], [6.59, 9.3, 14.06], [6.59, 6.85, 14.73], [8.23, 11.3, 15.19], [8.22, 8.2, 16.04], [6.59, 10.01, 16.53], [6.59, 6.21, 17.24], [6.6, 8.72, 17.79], [8.26, 10.39, 18.28], [2.26, 6.04, 32.97], [2.96, 3.55, 33.46], [4.88, 5.19, 32.47], [6.77, 7.44, 32.41], [4.11, 7.91, 32.71], [1.42, 8.61, 32.41], [2.85, 10.9, 32.43], [9.63, 6.49, 32.29], [5.57, 10.09, 32.05], [2.71, 5.11, 30.49], [3.89, 2.71, 31.07], [1.22, 10.41, 30.4], [3.06, -0.02, 30.06], [5.19, 6.8, 30.15], [3.37, 8.88, 30.26], [0.86, 7.21, 29.93], [6.82, 8.75, 29.32], [0.29, 4.62, 29.23], [4.46, 4.33, 28.46], [3.0, 6.76, 28.51], [8.83, 7.73, 27.96], [6.3, 6.44, 27.58], [4.53, 8.68, 27.53], [1.8, 9.11, 27.55], [3.59, 11.23, 27.26], [1.07, 6.27, 26.79], [2.1, 3.54, 26.83], [3.9, 5.79, 26.17], [9.59, 9.35, 26.0], [1.71, 11.02, 25.22], [8.46, 7.03, 25.19], [5.76, 7.68, 25.12], [3.06, 8.34, 25.05], [4.87, 10.54, 25.01], [1.98, 5.93, 24.23], [2.76, 3.41, 23.99], [4.8, 4.54, 22.03], [0.61, 9.03, 23.46], [2.86, 10.32, 22.91], [9.55, 5.9, 22.77], [2.06, 0.52, 22.61], [5.33, 9.32, 22.7], [1.99, 7.17, 21.84], [8.41, 8.26, 21.93], [1.88, 4.22, 21.49], [3.33, 9.29, 20.46], [4.64, 7.14, 21.5], [1.66, 7.58, 18.87], [3.31, 11.94, 20.02], [6.47, 9.23, 20.22], [4.86, 7.63, 18.8], [0.03, 5.65, 20.11], [3.39, 5.6, 19.82], [4.87, 1.56, 18.92], [7.2, 12.23, 32.97], [7.9, 9.75, 33.46], [9.82, 11.38, 32.47], [1.83, 1.24, 32.41], [9.04, 1.71, 32.71], [6.35, 2.41, 32.41], [7.78, 4.7, 32.43], [4.69, 0.3, 32.29], [0.64, 3.89, 32.05], [7.64, 11.3, 30.49], [8.83, 8.91, 31.07], [6.16, 4.21, 30.4], [7.99, 6.18, 30.06], [0.26, 0.6, 30.15], [8.3, 2.68, 30.26], [5.8, 1.02, 29.93], [1.88, 2.56, 29.32], [5.22, 10.82, 29.23], [9.4, 10.52, 28.46], [7.94, 0.57, 28.51], [3.9, 1.53, 27.96], [1.37, 0.25, 27.58], [9.47, 2.48, 27.53], [6.73, 2.91, 27.55], [8.53, 5.03, 27.26], [6.01, 0.07, 26.79], [7.03, 9.73, 26.83], [8.83, 11.98, 26.17], [4.66, 3.16, 26.0], [6.65, 4.83, 25.22], [3.53, 0.83, 25.19], [0.83, 1.49, 25.12], [7.99, 2.14, 25.05], [9.81, 4.35, 25.01], [6.88, 12.22, 24.22], [7.73, 9.69, 24.06], [9.53, 12.01, 23.53], [5.51, 2.35, 23.61], [7.6, 3.82, 22.77], [4.78, 12.21, 22.59], [6.79, 6.37, 22.92], [0.08, 2.56, 22.86], [7.62, 1.15, 21.95], [3.65, 2.27, 21.45], [8.28, 10.86, 21.42], [6.52, 5.81, 19.98], [0.45, 12.08, 20.33], [6.66, 3.15, 20.35], [8.33, 7.66, 18.92], [1.76, 1.54, 18.9], [9.7, 2.95, 20.22], [6.2, 11.94, 20.21], [8.13, 1.27, 18.89], [0.54, 9.37, 20.59]], "largest_force_eV_per_A": 0.049}, "notes_on_the_results": {"warnings": ["The joined cell has rearranged, moving an atom of Pd in Pd₂₀Te₇ by 2.5 Å, and another search could end elsewhere.", "Alone, the slab of Pd₂₀Te₇ has rearranged, moving an atom of Pd by 2.3 Å. Its bare levels are that slab's, and the work is measured against it.", "In the joined cell, through much of the slab of Pd₂₀Te₇, some distances between neighbours have changed by about 0.5 Å beyond any strain, so it may no longer have the structure that is named."]}, "run_times": ["structure search with the learned potential PET-MAD and D3 (228 atoms): 1,561 s on 16 vCPUs (AMD EPYC).", "r²SCAN+rVV10 relaxation of a slab in our DFT code, 7 runs (108 to 228 atoms): 134 to 863 s each on 16 vCPUs (AMD EPYC).", "r²SCAN+rVV10 single point of a slab in our DFT code, 3 runs (228 atoms): 492 to 521 s each on 60 vCPUs (AMD EPYC).", "r²SCAN+rVV10 single point of a slab in our DFT code, 4 runs (108 to 120 atoms): 72 to 301 s each on 16 vCPUs (AMD EPYC)."]}